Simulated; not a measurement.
{"formula": "MgFeTeO6", "space_group": "P312", "property": "altermagnetism and spin splitting", "method": {"name": "r²SCAN+U (U = 2.5 eV on Fe)", "program": "dft", "known_error": "Its classing of a given order agreed with a second analysis for all 137 antiferromagnets in our tests, so it is as sure as the calculated order and structure."}, "notes": ["These values belong to the calculated collinear order, which may well not be the real one, and another order would have others.", "The values leave out spin–orbit coupling.", "The remaining notes are on the crystal's structure and ground state.", "In our tests on oxides, the gap in r²SCAN with a U missed measured ones by 0.5 eV on average, and was about as often too wide as too narrow.", "r²SCAN+U can choose the wrong magnetic order, or give one to a crystal that really has none."], "caution": "The crystal's structure or ground state is in some doubt; see the notes after the results.", "structure": {"cell": {"a": 5.022, "c": 4.543}, "sites": [["Mg", "1a", 0, 0, 0], ["Fe", "1d", "1/3", "2/3", 0.5], ["Te", "1f", "2/3", "1/3", 0.5], ["O", "6l", -0.0023, 0.3539, 0.7313]], "relaxed_in": "r²SCAN+U (U = 2.5 eV on Fe)", "starting_structure": "a guess, made by putting other elements into a structure that a learned potential had relaxed, and scaling its cell"}, "values": {"is_altermagnet": false, "largest_spin_moment_within_a_sphere_μB": 3.36}, "ground_state": {"method": "r²SCAN+U", "program": "dft", "energy_above_hull_meV_per_atom": 101, "magnetic_order": "antiferromagnetic"}, "notes_on_the_results": {"notes": ["In the calculated order, spins are opposed in all of the Fe–Fe pairs at 4.54 Å and in 2/3 at 5.02 Å. The real crystal's pattern can be another.", "It isn't an altermagnet, since a translation takes one spin's atoms to the other's, which makes the two spins' bands the same at every k-point. None of the orders that were searched is one.", "The remaining notes are on the crystal's structure and ground state.", "In its magnetic order, a distortion strains the crystal by up to 2.6% and shifts atoms by up to 0.07 Å, which is averaged out in the structure that is given."]}}